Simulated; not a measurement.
{"step": "TiHNF* → TiNF* + H*", "face": "TiN(100)", "about": "Part of a network of reactions for the thermal atomic layer deposition of TiN on itself. The slab was cut from the crystal at rev-vdW-DF2's lattice (a = 4.230 Å), and is 6.4 Å thick, with its lowest 50% of atoms held and N and Ti outermost. In rev-vdW-DF2 it had the lowest surface energy of 6 endings with the film's own formula, of 6 low-index faces that aren't polar, each in its smallest cell. In rev-vdW-DF2's tests of this slab with Cl, CO and an adatom, a finer k-mesh than the energies' moved an energy of adsorption by up to 0.03 eV (1.4%), a wider cell (where the site was the same) by 0.010 eV (0.5%), and more held layers by 0.12 eV (6.2%), where the percentages are of those energies' mean size. Its low work function can bring the program's warning of density in the vacuum, but 7.5 Å more vacuum moved the energies of NH₃, NH₂ and Br by under 0.001 eV (0.1% of their binding). Vibrations are taken on a rigid slab, so by the reduced mass the stretch of a bond to one of its N, other than H's, can be a quarter or more too low.", "method": "Plane-wave PAW DFT in our DFT code. rev-vdW-DF2 made the structures and vibrations, from starts that learned potentials proposed, and r²SCAN+rVV10, optB88-vdW and RPBE are single points on those structures. optB88-vdW is close kin to rev-vdW-DF2, so their agreement shows little, and RPBE has no dispersion, so it binds large fragments too weakly. A star marks what is adsorbed. Each fragment is alone in its cell on a clean face, where a film that grows is crowded and rough. Energies are electronic, with no zero-point energy unless they say so. The slab is Ti48N48, with its lowest 48 atoms held, in a cell of 1.07 nm² by 22.5 Å, with a dipole correction. Its k-mesh is 2×2 shifted for structures and 3×3 for energies, which are extrapolated from a Gaussian smearing of 0.2 eV. Each energy had a search for lower electronic states. rev-vdW-DF2's also tested for a magnet, and the other methods have spin only where it found one. Wavenumbers are with the slab held still, so by the reduced mass the stretch of a bond to one of its atoms is too low, by up to about half where that atom is much the lighter. Reactants and products are each at their lowest found, and apart, from runs that aren't among those timed here. Atoms count as bonded within 1.22 times the sum of their covalent radii plus 0.1 Å, and hollows of different stacking aren't told apart.", "search": "The learned potential PET-MAD began 18 scans and 40 guesses with the bonds half made, and refined the lowest, which it also tried at 24 other places. Another learned potential climbed from 32 copies of the lowest tops. DFT tried 2 of the lowest paths, and a lower one may exist. Moves between sites and conformers are taken to be faster than the step. One calculator jumped between all these structures, which is the likely cause of any warning on its trajectory's energy.", "known_errors": ["Against 15 barriers of small molecules on Ru, Rh, Ir and NiAl, derived from measurements (three are those of functionals that match molecular beams, one of them RPBE), the mean absolute error was 0.41 eV (46% of the mean size) in rev-vdW-DF2, 0.50 (55%) in r²SCAN+rVV10, 0.35 (39%) in optB88-vdW and 0.16 (18%) in RPBE. On average rev-vdW-DF2 put the 7 from the gas 0.56 eV (77%) too low, the 5 splittings on the surface 0.29 eV (31%) too low and the 3 recombinations 0.28 eV (22%) too high. In rev-vdW-DF2, 29 differences between them of over 0.2 eV (0.87 on average) were 58% off, and 86% had the right sign. So rev-vdW-DF2 missed our pass mark (0.2 eV and 25%, with differences under 50% off and 85% right in sign). RPBE met it. Trends between faces are barely tested. No measured case had a halogen, a precursor or a large ligand, or was on Mo or a silicide.", "In all 26 whole reactions that were checked against tabulated enthalpies (of metal halides, carbonyls and RuO₄), all four methods put the way from the gaseous precursor to the film too far uphill, by a mean 1.6 to 1.9 eV a molecule (47% to 57% of the mean size). Their spread doesn't show this error, and how it's shared among the steps is unknown.", "A random 162 steps were searched again on PET-MAD alone, about three times as hard and from another seed. In rev-vdW-DF2 its top was over 0.1 eV lower (about 14% of a typical barrier) in 24, and that much higher in 11. Only 10 of the lower ones were converged saddles that lead to the products, and those were at most 0.5 eV lower.", "As a test of the program alone, VASP made r²SCAN+rVV10 single points on the same structures for 1099 steps of smaller fragments without spin. Its barriers differed from our DFT code's by a mean 0.004 eV (0.6% of their mean size), and by at most 0.03."], "outcome": "The top is a saddle that was converged on DFT's forces, with a negative curvature along its mode. DFT relaxations from its two sides gave the structures before and after it. Those could stop at 0.05 eV/Å, so either may be a shelf and no true minimum.", "top_above_the_reactants_eV": {"rev-vdW-DF2": 1.63, "r²SCAN+rVV10": 1.75, "optB88-vdW": 1.71, "RPBE": 1.66, "range": "0.12 eV, 7% of their mean size (0.12 eV without RPBE)"}, "reaction_energy_eV": {"rev-vdW-DF2": 1.26, "r²SCAN+rVV10": 1.2, "optB88-vdW": 1.19, "RPBE": 1.19, "range": "0.07 eV, 6% of their mean size (0.07 eV without RPBE)", "signs": "agree"}, "rates": {"about": "By transition-state theory, at kT/h over the highest in free energy of the top and the two sides, with no tunnelling, diffusion or count of equivalent paths. Where two fragments meet, a constant is per site, and is to be multiplied by both coverages. The adsorbate's atoms vibrate harmonically on a rigid slab, with imaginary modes and those under 50 cm⁻¹ raised to that, which understates the entropy of what is loosely bound.", "°C": [200, 300, 400], "forward": {"rev-vdW-DF2_zero_point_change_to_the_top_eV": -0.05, "rev-vdW-DF2_prefactor_over_the_top_at_300_°C_per_s": "1.2e+13", "log10_rate_constant_per_s": {"rev-vdW-DF2": [-3.8, -0.8, 1.3], "r²SCAN+rVV10": [-5.0, -1.8, 0.4], "optB88-vdW": [-4.6, -1.5, 0.7], "RPBE": [-4.1, -1.1, 1.1], "range": [1.2, 1.0, 0.9], "range_without_RPBE": [1.2, 1.0, 0.9]}}, "backward": {"rev-vdW-DF2_zero_point_change_to_the_top_eV": -0.01, "rev-vdW-DF2_prefactor_over_the_top_at_300_°C_per_s": "2.7e+12", "log10_rate_constant_per_s": {"rev-vdW-DF2": [8.5, 9.2, 9.7], "r²SCAN+rVV10": [6.7, 7.7, 8.4], "optB88-vdW": [6.9, 7.9, 8.6], "RPBE": [7.4, 8.3, 8.9], "range": [1.8, 1.5, 1.3], "range_without_RPBE": [1.8, 1.5, 1.3]}}}, "in_rev-vdW-DF2": {"apart": {"TiHNF*": "Ti to 1 N and 4 Ti; F to 1 Ti; H to 1 Ti; N to 1 Ti", "TiNF*": "Ti to 1 N and 4 Ti; F to 1 Ti; N to 1 Ti", "H*": "H to 1 Ti"}, "along_the_path": {"before": {"eV_against_the_top_on_the_structures_mesh": -1.54, "parting_Ti1–H3_Å": 1.8, "bonded": "Ti to 1 N and 4 Ti; F to 1 Ti; H to 1 Ti; N to 1 Ti"}, "top": {"eV_against_the_top_on_the_structures_mesh": 0.0, "parting_Ti1–H3_Å": 2.2, "bonded": "Ti to 1 N and 4 Ti; F to 1 Ti; H to 1 N and 1 Ti; N to 1 Ti"}, "after": {"eV_against_the_top_on_the_structures_mesh": -0.23, "parting_Ti1–H3_Å": 2.76, "bonded": "Ti to 1 N and 4 Ti; F to 1 Ti; H to 1 N; N to 1 Ti"}}, "at_the_top": {"bonds_to_the_slab_Å": {"Ti1–N(s)": [1.92], "Ti1–Ti(s)": [2.76, 2.77, 3.0, 3.25], "F2–Ti(s)": [2.17], "H3–N(s)": [1.33], "H3–Ti(s)": [1.93], "N4–Ti(s)": [1.86]}, "own_bonds_Å": {"Ti1–F2": 1.99, "Ti1–N4": 1.79}, "bader_charge_e": -0.54, "bader_charges_e": {"Ti1": 1.51, "F2": -0.78, "H3": -0.03, "N4": -1.25}, "work_function_eV": {"clean": 3.17, "with_it": 3.75}, "d_band_centre_of_the_bonded_atoms_when_clean_eV": 0.79, "largest_move_of_a_slab_atom_Å": 0.43, "wavenumbers_cm-1": "1239i 136 144 188 210 231 314 471 585 759 893 1283", "structure_Å": "Ti1 0.00 0.00 1.89; F2 1.98 0.00 2.10; H3 -1.63 1.24 1.08; N4 -1.61 -0.76 2.05; Ti(s) -2.03 -0.90 0.25; Ti(s) 0.55 -2.48 -0.14; Ti(s) 2.29 0.10 -0.04; Ti(s) -0.27 1.89 -0.12; N(s) 0.11 -0.31 -0.01; N(s) -2.41 1.38 0.01"}}, "run_times": ["a search for a fragment's poses with the learned potential PET-MAD (100 atoms): 627 s on 16 vCPUs (Intel Xeon).", "a search for a step's saddles with the learned potential PET-MAD (100 atoms): 579 s on 16 vCPUs (Intel Xeon).", "rev-vdW-DF2 search for a saddle and its ends in our DFT code, with the learned potential PET-MAD choosing the steps (100 atoms): 471 s on 16 vCPUs (AMD EPYC).", "rev-vdW-DF2 relaxation of a slab in our DFT code (96 atoms): 72 s on 16 vCPUs (Intel Xeon).", "rev-vdW-DF2 single point on a slab in our DFT code, with a search for lower electronic states, 3 runs (96 to 100 atoms): 50 to 492 s each on 16 vCPUs (AMD EPYC, Intel Xeon).", "r²SCAN+rVV10 single point on a slab in our DFT code, with a search for lower electronic states, 2 runs (96 to 100 atoms): 131 to 342 s each on 16 vCPUs (AMD EPYC, Intel Xeon).", "optB88-vdW single point on a slab in our DFT code, with a search for lower electronic states, 2 runs (96 to 100 atoms): 105 to 196 s each on 16 vCPUs (Intel Xeon).", "RPBE single point on a slab in our DFT code, with a search for lower electronic states, 2 runs (96 to 100 atoms): 47 to 166 s each on 16 vCPUs (Intel Xeon).", "searches for saddles and their ends with a learned potential, and not DFT (100 atoms): 18 s on one shared H100.", "rev-vdW-DF2 force constants of an adsorbate by finite differences in our DFT code (100 atoms): 589 s on 16 vCPUs (Intel Xeon)."]}